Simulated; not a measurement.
{"formula": "ZnGeP2", "space_group": "I-42d", "property": "the electronic and static permittivities, Born charges and optical vibrations at Γ", "method": {"name": "the dielectric response, starting from the crystal as relaxed in HSE06+D3", "program": "our DFT code", "run_in": "HSE06+D3", "by_quantity": ["birefringence: HSE06+D3, of the electrons alone, at long wavelengths; in size", "refractive index: HSE06+D3, of the electrons alone, at long wavelengths"], "in_general": "Perturbation theory gives the electronic permittivity and, except in most magnets, the Born charges. Where it can't take the ground state's functional, another stands in. Harmonic vibrations give the ions' part. Against measurements, r²SCAN's electronic permittivity was typically 5% off (HSE06's 2%), at worst 31% high or 66% low, and the top frequency 3%. Across 120 crystals, r²SCAN's static permittivity was typically 4% off below 20, and 21% above. Our DFT code gives the electrons' response and force constants. A repeat uses VASP. Our own scripts take slopes where runs give only forces or Berry phases, impose symmetry and sum rules, find the modes, and apply Gonze and Lee's formulas.", "caveats": ["Our DFT code calculated the response to a field and the vibrations at Γ by perturbation theory in HSE06+D3, for the relaxed crystal. The force constants come from a coarser k-mesh than usual, and are corrected by the change that r²SCAN shows between the two. The field's k-mesh was a little too coarse. So the response is corrected by two thirds of the change that r²SCAN shows from that mesh to a converged one, since HSE06's electronic permittivity changed by about that share in our tests."]}, "structure": {"cell": {"a": 5.406, "c": 10.609}, "sites": [["Zn", "4a", 0, 0, 0], ["Ge", "4b", 0, 0, 0.5], ["P", "8d", 0.2562, 0.25, 0.125]], "relaxed_in": "HSE06+D3", "starting_structure": "a measured one from the Crystallography Open Database"}, "values": {"electronic_permittivity": 9.53, "static_permittivity": 11.0, "refractive_index": 3.087, "birefringence": 0.029, "lowest_optical_vibration_at_Γ_in_cm⁻¹": 97, "highest_vibration_at_Γ_without_the_longitudinal_shift_in_cm⁻¹": 422, "highest_vibration_at_Γ_with_the_longitudinal_shift_in_cm⁻¹": 430}, "notes_on_the_results": {"notes": ["Our DFT code calculated the response to a field and the vibrations at Γ by perturbation theory in HSE06+D3, for the relaxed crystal. The force constants come from a coarser k-mesh than usual, and are corrected by the change that r²SCAN shows between the two. The field's k-mesh was a little too coarse. So the response is corrected by two thirds of the change that r²SCAN shows from that mesh to a converged one, since HSE06's electronic permittivity changed by about that share in our tests. Uncorrected, its mean is 9.33.", "Electronic permittivity ε∞, with the ions held: 9.47 in the plane of a and b and 9.65 along c, with a mean of 9.53. Well below the gap and above the vibrations, the mean gives a refractive index of 3.087, and the birefringence is 0.029, with the higher index for a field along c.", "Born charges in e, as means over directions: Zn +1.59, Ge +2.12, P −1.85.", "Static permittivity, with the ions free and the cell held: 11.0 in the plane of a and b and 11.2 along c, with a mean of 11.0. Of the 1.51 that the ions add to the mean, 0.43 comes from the vibration at 386 cm⁻¹ (kinetic energy 71% P and 25% Ge), 0.41 from that at 355 cm⁻¹ (75% P and 19% Zn) and 0.26 from that at 406 cm⁻¹ (75% P and 25% Ge). The lowest vibration that adds 0.1 or more is at 345 cm⁻¹ (79% P and 21% Zn), and adds 0.24. The polar vibrations' mean frequency, weighted by what each adds and taken over inverse squares, is 358 cm⁻¹. That leaves out those under 215 cm⁻¹, which together add only 0.02.", "Optical vibrations at Γ, without the longitudinal shift, in cm⁻¹: 97* (×2), 124*, 126, 146* (×2), 215* (×2), 256, 335, 344, 345* (×2), 355*, 385, 386* (×2), 406* (×2), 409, 422*. Those marked * are infrared-active. The lowest one's kinetic energy is 60% Zn, 21% P and 18% Ge, and the highest one's 81% P and 19% Ge. With the field that a long polar wave brings, the highest frequency in any direction is 430 cm⁻¹."]}, "run_times": {"this_calculation": ["Our DFT code, HSE06+D3 DFPT Γ-point phonons with their ground state (8 atoms, 75 k-points): 6.7 min on 16 vCPUs (AMD EPYC).", "Our DFT code, r²SCAN DFPT Γ-point phonons with their ground state, 2 runs (8 atoms): 28 s (75 k-points) and 50 s (5×5×5 k-mesh) on 16 vCPUs (AMD EPYC).", "Our DFT code, HSE06 single point (8 atoms, 32 k-points): 16 s on 16 vCPUs (Intel Xeon).", "Our DFT code, HSE06 DFPT permittivity and Born charges with their ground state (8 atoms, 32 k-points): 5.4 min on 16 vCPUs (Intel Xeon).", "Our DFT code, HSE06 DFPT permittivity and Born charges with their ground state (8 atoms, 147 k-points): 15 min on 32 vCPUs (AMD EPYC).", "Our DFT code, r²SCAN DFPT permittivity and Born charges with their ground state (8 atoms, 32 k-points): 65 s on 4 vCPUs (Intel Xeon).", "Our DFT code, r²SCAN DFPT permittivity and Born charges with their ground state, 2 runs (8 atoms): 34 s (5×5×5 k-mesh, 6×6×6 k-mesh for the field's response in a reduced basis) and 57 s (147 k-points) on 16 vCPUs.", "Together these used 12 vCPU-hours."]}}